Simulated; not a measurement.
{"formula": "PbZr3O8", "space_group": "I-42m", "property": "electric field gradients and quadrupole couplings", "method": {"name": "r²SCAN", "program": "dft", "known_error": "In our tests on 74 crystals, 83 quadrupole couplings of various elements lay typically 10% from the measured ones, and within 25% four times in five, though small ones can be far off."}, "notes": ["The gradients are for atoms at rest. Vzz is the tensor's principal value of largest size. A coupling is the size of eQVzz/h, for the isotope's tabulated quadrupole moment Q (Stone, IAEA, INDC(NDS)-0833, 2021). A site's number counts its element's sites in the structure's order.", "Spin–orbit coupling is left out, which can move the gradients at and beside Pb. In our tests it moved some heavy elements' by next to nothing, and Bi's in Bi₂Se₃ by over half.", "We haven't compared a gradient at Pb with measurement, so the known error doesn't cover it.", "The remaining notes are on the crystal's structure and ground state.", "The gap in r²SCAN is typically 20 to 30% too narrow, by our tests."], "values": {"sites": {"Pb": {"Vzz_1e21_V_per_m2": 17.9, "asymmetry": 0.0}, "Zr1": {"Vzz_1e21_V_per_m2": 3.62, "asymmetry": 0.0, "isotope": "91Zr", "quadrupole_coupling_size_MHz": 15.4, "highest_NQR_line_MHz": 4.63}, "Zr2": {"Vzz_1e21_V_per_m2": 8.01, "asymmetry": 0.0, "isotope": "91Zr", "quadrupole_coupling_size_MHz": 34.1, "highest_NQR_line_MHz": 10.2}, "O1": {"Vzz_1e21_V_per_m2": 1.12, "asymmetry": 0.46, "Vzz_axis": "at 81° to its shortest bond (to Zr)", "isotope": "17O", "quadrupole_coupling_size_MHz": 0.696, "highest_NQR_line_MHz": 0.201}, "O2": {"Vzz_1e21_V_per_m2": 7.03, "asymmetry": 0.04, "Vzz_axis": "towards a neighbouring Pb", "isotope": "17O", "quadrupole_coupling_size_MHz": 4.35, "highest_NQR_line_MHz": 1.3}}}, "structure": {"cell": {"a": 5.143, "c": 10.653}, "sites": [["Pb", "2a", 0, 0, 0], ["Zr", "2b", 0, 0, 0.5], ["Zr", "4d", 0, 0.5, 0.25], ["O", "8i", 0.2284, 0.2284, 0.3429], ["O", "8i", 0.2474, 0.2474, 0.0982]], "relaxed_in": "r²SCAN", "starting_structure": "a guess, made by putting other elements into another crystal's structure, and relaxing or resizing it with learned potentials"}, "ground_state": {"method": "r²SCAN", "program": "dft", "energy_above_hull_meV_per_atom": 45, "magnetic_order": "none"}, "notes_on_the_results": {"notes": ["By Löwdin's projections, O1's p orbital along the axis of Vzz holds 1.67 electrons, and the two across it 1.66 each on average; O2's p orbital along the axis of Vzz holds 1.54 electrons, and the two across it 1.73 each on average. These counts move charge from anions to cations, so they compare only between sites with like neighbours, and to about 0.03 electron. In our tests an imbalance of under 0.2 electron followed the gradient poorly."]}, "run_times": {"this_property": ["r²SCAN single point with electric field gradients (12 atoms, 256 k-points): 9 s on 4 vCPUs (AMD EPYC).", "r²SCAN single point (12 atoms, 256 k-points): 12 s on 4 vCPUs (AMD EPYC).", "Together these used 84 vCPU-seconds."]}}